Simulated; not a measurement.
{"formula": "C32H28Br2CuN4", "space_group": "P-1", "property": "orbital make-up of the electronic states", "method": {"name": "r²SCAN+rVV10, with Löwdin's projections of the states", "program": "our DFT code", "known_error": "In our tests on 61 crystals, our DFT code and VASP agreed within 0.05 eV on a centre and 1 point on a share nine times in ten, but another choice of orbitals often changes a share by 10 to 60% of itself, and typically moves a centre by 0.1 eV, or by 0.3 for an early metal's d and 0.7 for a metal's p."}, "notes": ["Our DFT code projects the states on free atoms' orbitals, made orthogonal by Löwdin's method, and our own script averages over energy, so counts and shares are approximate.", "A shell's centre is the mean energy of the middle 80% of its filled states, over all its element's atoms, and its marks are the means around their 10% and 90% points. Its count includes its share of the bonds, so a formally empty shell has one too.", "Energies are from the valence-band top, and states are counted down to −12 eV. A shell may have gaps between its marks, so its centre is a mean and needn't be a level. Weight in a distant band can pull a mark far out, and the centre too.", "The shares of the highest filled and the lowest empty state are means over any states that are degenerate with them. Those within 0.3 eV can differ, since a flatter band nearby can outweigh that state.", "The rest of the states lies in shells that aren't named, such as most elements' outer s, or in no orbital, as between the atoms. Most metals' empty p shells aren't projected on, so their neighbours' counts and shares take in part of that weight.", "These states are calculated without spin–orbit coupling, which would split Br 4p.", "The remaining notes are on the crystal's structure and ground state.", "r²SCAN binds monovalent Cu in halides too weakly against divalent Cu and the metal, by 0.3 to 0.5 eV for each Cu atom in our tests against measurement. So it makes the real CuCl, CuBr and CuI unstable, and halides with less Cu too stable.", "Without a U, the gap in r²SCAN+rVV10 of a compound with moments on an open d shell can be several times too narrow.", "r²SCAN+rVV10 can choose the wrong magnetic order, or give one to a crystal that really has none."], "caution": "Some of these results are doubtful; see the notes after them.", "structure": {"cell": {"a": 6.058, "b": 7.329, "c": 15.351, "alpha": 101.73, "beta": 96.97, "gamma": 94.05}, "sites": [["N", "2i", 0.1957, 0.1962, 0.0845], ["N", "2i", 0.4789, 0.4098, 0.1362], ["H", "2i", 0.0193, 0.9188, 0.5742], ["H", "2i", 0.1121, 0.6463, 0.2941], ["H", "2i", 0.1569, 0.3779, 0.527], ["H", "2i", 0.1874, 0.4914, 0.8142], ["H", "2i", 0.2027, 0.8366, 0.4484], ["H", "2i", 0.2495, 0.2268, 0.3451], ["H", "2i", 0.2412, 0.8745, 0.8894], ["H", "2i", 0.2501, 0.5731, 0.6799], ["H", "2i", 0.2676, 0.5003, 0.9293], ["H", "2i", 0.3569, 0.3217, 0.8467], ["H", "2i", 0.4001, 0.045, 0.6517], ["H", "2i", 0.4322, 0.2628, -0.0006], ["H", "2i", 0.4332, 0.1729, 0.4618], ["H", "2i", 0.5099, 0.0202, 0.8093], ["Cu", "1a", 0, 0, 0], ["C", "2i", 0.0231, 0.1867, 0.2225], ["C", "2i", 0.0692, 0.908, 0.6431], ["C", "2i", 0.0823, 0.1744, 0.312], ["C", "2i", 0.186, 0.2652, 0.1743], ["C", "2i", 0.1916, 0.8852, 0.8202], ["C", "2i", 0.2708, 0.6393, 0.3338], ["C", "2i", 0.2826, 0.9786, 0.6863], ["C", "2i", 0.3229, 0.7471, 0.4204], ["C", "2i", 0.3166, 0.371, 0.5662], ["C", "2i", 0.3217, 0.4675, 0.8633], ["C", "2i", 0.3438, 0.9658, 0.775], ["C", "2i", 0.3626, 0.4021, 0.2072], ["C", "2i", 0.3728, 0.2858, 0.0639], ["C", "2i", 0.3683, 0.4804, 0.6526], ["C", "2i", 0.4244, 0.5231, 0.2967], ["C", "2i", 0.4712, 0.2576, 0.5294], ["Br", "2i", 0.1557, 0.7624, 0.0759]], "relaxed_in": "r²SCAN+rVV10", "starting_structure": "a measured one from the Crystallography Open Database"}, "values": {"filled_shells": {"N 2p": {"electrons_per_atom": 3.3, "centre_eV": -5.67, "lower_mark_eV": -10.1, "upper_mark_eV": -1.8}, "H 1s": {"electrons_per_atom": 0.7, "centre_eV": -6.19, "lower_mark_eV": -10.1, "upper_mark_eV": -3.5}, "Cu 3d": {"electrons_per_atom": 9.4, "centre_eV": -2.46, "lower_mark_eV": -4.2, "upper_mark_eV": -1.3}, "C 2p": {"electrons_per_atom": 2.8, "centre_eV": -5.24, "lower_mark_eV": -10.0, "upper_mark_eV": -1.5}, "Br 4p": {"electrons_per_atom": 5.6, "centre_eV": -1.23, "lower_mark_eV": -3.1, "upper_mark_eV": -0.5}}, "shares_within_0.3_eV_of_the_valence_band_top_percent": {"Br 4p": 46, "Cu 3d": 23, "N 2p": 14, "C 2p": 10, "the rest": 7}, "shares_within_0.3_eV_of_the_conduction_band_bottom_percent": {"Cu 3d": 47, "Br 4p": 33, "N 2p": 10, "C 2p": 2, "the rest": 8}, "shares_of_the_highest_filled_state_percent": {"Br 4p": 50, "Cu 3d": 25, "N 2p": 15, "C 2p": 3, "the rest": 7}, "shares_of_the_lowest_empty_state_percent": {"Cu 3d": 47, "Br 4p": 33, "N 2p": 11, "C 2p": 3, "the rest": 7}, "other_spins_edge_below_the_valence_band_top_eV": 0.29, "other_spins_edge_above_the_conduction_band_bottom_eV": 1.77, "top_and_bottom_have_opposite_spins": true}, "ground_state": {"method": "r²SCAN+rVV10", "program": "our DFT code", "energy_above_hull_meV_per_atom": 183, "magnetic_order": "ferromagnetic", "kind_of_order_is_decided_in_this_method": false}, "notes_on_the_results": {"notes": ["What a shell has below the lowest energy that is counted, as in the 2s bands of N, O and F, is left out, so its count can be short. That limit may run through a band here, so the marks and centres of N 2p and H 1s may depend on it.", "The remaining notes are on the crystal's structure and ground state.", "The magnetic order is undecided, since the lowest states are too close to rank with confidence."]}, "run_times": {"this_property": ["Our DFT code, r²SCAN+rVV10 single point with density of states (67 atoms, 60 k-points, 320-point k-mesh for the density of states, spin-polarised): 4.4 min on 16 vCPUs (AMD EPYC)."]}}